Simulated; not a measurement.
{"formula": "NaClO3", "space_group": "P2_13", "property": "the electronic and static permittivities, Born charges and optical vibrations at Γ", "method": {"name": "the dielectric response, starting from the crystal as relaxed in PBE+D3", "program": "our DFT code", "run_in": "PBE+D3", "as_run": ["Our DFT code calculated the response to a field and the vibrations at Γ by perturbation theory in PBE+D3, for the relaxed crystal."], "by_quantity": ["birefringence: PBE+D3, of the electrons alone, at long wavelengths; in size", "refractive index: PBE+D3, of the electrons alone, at long wavelengths"], "in_general": "Perturbation theory gives the electronic permittivity and, except in most magnets, the Born charges. Where it can't take the ground state's functional, another stands in. Harmonic vibrations give the ions' part. Against measurements, r²SCAN's electronic permittivity was typically 5% off (HSE06's 2%), at worst 31% high or 66% low, and the top frequency 3%. Across 120 crystals, r²SCAN's static permittivity was typically 4% off below 20, and 21% above. Our DFT code gives the electrons' response and force constants. A repeat uses VASP. Our own scripts take slopes where runs give only forces or Berry phases, impose symmetry and sum rules, find the modes, and apply Gonze and Lee's formulas."}, "notes": ["Our DFT code calculated the response to a field and the vibrations at Γ by perturbation theory in PBE+D3, for the relaxed crystal."], "values": {"electronic_permittivity": 2.4, "static_permittivity": 5.3, "refractive_index": 1.549, "birefringence": 0, "lowest_optical_vibration_at_Γ_in_cm⁻¹": 70, "highest_vibration_at_Γ_without_the_longitudinal_shift_in_cm⁻¹": 948, "highest_vibration_at_Γ_with_the_longitudinal_shift_in_cm⁻¹": 992}, "structure": {"cell": {"a": 6.585}, "sites": [["Na", "4a", 0.0685, 0.0685, 0.0685], ["Cl", "4a", 0.4161, 0.4161, 0.4161], ["O", "12b", 0.0009, 0.1992, 0.4045]], "relaxed_in": "PBE+D3", "starting_structure": "a measured one from the Crystallography Open Database"}, "notes_on_the_results": {"notes": ["Electronic permittivity ε∞, with the ions held: 2.40. Well below the gap and above the vibrations, the mean gives a refractive index of 1.549.", "Born charges in e, as means over directions: Na +1.16, Cl +2.21 (principal values +1.22, +2.70 and +2.70), O −1.12 (principal values −2.01, −0.72 and −0.64).", "Static permittivity, with the ions free and the cell held: 5.34. Of the 2.94 that the ions add to the mean, 1.06 comes from the vibration at 148 cm⁻¹ (kinetic energy 46% Na and 46% O), 0.56 from that at 78 cm⁻¹ (48% O, 29% Na and 23% Cl) and 0.34 from that at 190 cm⁻¹ (55% Na, 33% O and 12% Cl). The polar vibrations' mean frequency, weighted by what each adds and taken over inverse squares, is 132 cm⁻¹.", "Optical vibrations at Γ, without the longitudinal shift, run from 70 to 948 cm⁻¹, and number 57. The lowest one's kinetic energy is 49% O, 29% Cl and 22% Na, and the highest one's 62% O and 38% Cl. With the field that a long polar wave brings, the highest frequency in any direction is 992 cm⁻¹."]}, "run_times": {"this_calculation": ["Our DFT code, PBE+D3 DFPT Γ-point phonons, permittivity and Born charges with their ground state (20 atoms, 32 k-points): 52 s on 16 vCPUs (Intel Xeon)."]}}